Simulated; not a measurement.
{"formula": "Fe2Co3Zn", "space_group": "Cmmm", "property": "orbital make-up of the electronic states", "method": {"name": "r²SCAN, with Löwdin's projections of the states", "program": "our DFT code", "known_error": "In our tests on 61 crystals, our DFT code and VASP agreed within 0.05 eV on a centre and 1 point on a share nine times in ten, but another choice of orbitals often changes a share by 10 to 60% of itself, and typically moves a centre by 0.1 eV, or by 0.3 for an early metal's d and 0.7 for a metal's p."}, "notes": ["Our DFT code projects the states on free atoms' orbitals, made orthogonal by Löwdin's method, and our own script averages over energy, so counts and shares are approximate.", "A shell's centre is the mean energy of the middle 80% of its filled states, over all its element's atoms, and its marks are the means around their 10% and 90% points. Its count includes its share of the bonds, so a formally empty shell has one too.", "In our tests against measurement (in arXiv:1505.05245 and arXiv:2007.11150), r²SCAN put the d states of Zn and Cd 1.6 to 3.2 eV too high.", "Energies are from the Fermi level, and states are counted down to −12 eV, or −17 for Zn 3d. A shell may have gaps between its marks, so its centre is a mean and needn't be a level. Weight in a distant band can pull a mark far out, and the centre too.", "Densities of states are of both spins, and are converged to about 5%, except beside narrow peaks and in dips. Those at the Fermi level are averaged over about 0.1 eV, so beside a steep edge they take in its tail.", "The rest of the states lies in shells that aren't named, such as most elements' outer s, or in no orbital, as between the atoms. Most metals' empty p shells aren't projected on, so their neighbours' counts and shares take in part of that weight.", "The remaining notes are on the crystal's structure and ground state.", "r²SCAN puts the magnetic metals Cr, Fe and Co too low in energy beside many of their compounds, so one that has been made can seem unstable, most of all where that element is among its competing phases.", "r²SCAN can give a metal moments that are too large, or that the real one lacks, and can choose the wrong order."], "values": {"filled_shells": {"Fe 3d": {"electrons_per_atom": 6.7, "centre_eV": -3.27, "lower_mark_eV": -5.2, "upper_mark_eV": -1.5}, "Co 3d": {"electrons_per_atom": 7.9, "centre_eV": -2.56, "lower_mark_eV": -4.6, "upper_mark_eV": -1.0}, "Zn 3d": {"electrons_per_atom": 9.9, "centre_eV": -7.56, "lower_mark_eV": -7.8, "upper_mark_eV": -6.8}}, "states_at_the_fermi_level_per_eV_per_atom": 0.42, "mean_states_per_eV_per_atom_in_ranges_from_the_fermi_level": {"−1.5 to 0 eV": 0.74, "−0.3 to 0 eV": 0.28, "0 to 0.3 eV": 0.52, "0 to 1.5 eV": 0.82}, "shares_at_the_fermi_level_percent": {"Co 3d": 63, "Fe 3d": 13, "Zn 3d": 1, "the rest": 23}, "states_at_the_fermi_level_per_eV_per_atom_of_its_element": {"Fe 3d": 0.16, "Co 3d": 0.53, "Zn 3d": 0.027}}, "structure": {"cell": {"a": 4.039, "b": 12.027, "c": 2.848}, "sites": [["Fe", "4i", 0, 0.3339, 0], ["Co", "2c", 0.5, 0, 0.5], ["Co", "4j", 0, 0.1707, 0.5], ["Zn", "2a", 0, 0, 0]], "relaxed_in": "r²SCAN", "starting_structure": "a calculated one from the Alexandria database"}, "ground_state": {"method": "r²SCAN", "program": "our DFT code", "energy_above_hull_meV_per_atom": 54, "magnetic_order": "ferromagnetic"}, "notes_on_the_results": {"notes": ["Within 1.5 eV of the Fermi level the density of states, per eV and atom and averaged over about 0.1 eV, is highest (1.52) at the lower end of that range. Within 1.5 eV of the Fermi level it is lowest (0.26) at −0.15 eV."]}, "run_times": {"this_property": ["Our DFT code, r²SCAN single point with density of states (6 atoms, 972 k-points, 6,647-point k-mesh for the density of states, spin-polarised): 54 s on 16 vCPUs (AMD EPYC)."]}}